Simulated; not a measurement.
{"formula": "KCu3S2", "space_group": "C2/m", "property": "relaxed structure and ground state", "method": {"name": "r²SCAN-L", "program": "VASP 6.6.1", "in_general": "The crystal is relaxed with density functional theory in VASP, a plane-wave PAW code, using r²SCAN-L, a meta-GGA functional that takes the density's Laplacian in place of the orbitals' kinetic energy, with spin. DFT starts from a learned potential's guess (PET-MAD or PET-OMat) where that lies near the starting structure, and from the starting structure too where the guess goes far. A few collinear magnetic orders are tried wherever a moment survives, and the relaxation keeps the starting symmetry unless such an order lowers it. All this is at 0 K, for perfectly ordered crystals, without zero-point energy, spin–orbit coupling, a Hubbard U or long-range dispersion forces. VASP gives the energies, forces and stresses, and our own optimiser moves the atoms and the cell, with the stress corrected for the finite cutoff. With moments it converges badly in VASP at these settings. In our tests on 16 small magnets a tenth of its runs failed, and only four crystals had a result after four or more hours on 16 CPUs. Four elements that it doesn't take here converged in it to energies that seem too low by over 0.1 eV per atom, and a compound could do the same.", "caveats": ["In our tests this functional took one or more elements, which it isn't run on, to energies that seem too low by over 0.1 eV per atom. A compound could do the same."]}, "values": {"volume_Å3_per_atom": 17.88, "density_g_per_cm3": 4.55, "formation_energy_eV_per_atom": -0.548, "band_gap_eV": 0.64, "least_direct_gap_eV": 0.73, "magnetic_order": "none"}, "structure": {"cell": {"a": 14.559, "b": 3.89, "c": 8.262, "beta": 113.5}, "sites": [["K", "4i", 0.133, 0, 0.0422], ["Cu", "4i", 0.0681, 0, 0.4144], ["Cu", "4i", 0.3095, 0, 0.5854], ["Cu", "4i", 0.4043, 0, 0.3589], ["S", "4i", 0.1944, 0, 0.6992], ["S", "4i", 0.4777, 0, 0.7591]], "relaxed_in": "r²SCAN-L", "starting_structure": "a measured one from the Crystallography Open Database", "before_relaxation": {"space_group": "C2/m", "cell": {"a": 14.773, "b": 3.946, "c": 8.182, "beta": 113.5}, "sites": [["K", "4i", 0.1346, 0, 0.0433], ["Cu", "4i", 0.0606, 0, 0.4021], ["Cu", "4i", 0.3116, 0, 0.5735], ["Cu", "4i", 0.4036, 0, 0.3564], ["S", "4i", 0.1953, 0, 0.6847], ["S", "4i", 0.4796, 0, 0.7605]]}}, "measured": ["Measured at an unlisted temperature: a = 14.773 Å, b = 3.946 Å, c = 8.182 Å and β = 113.50° (Zeitschrift für Naturforschung B 32, 11, 1977; COD 7221193). The relaxed volume is 1.9% smaller. In the measured cell, the relaxed fractional coordinates put every atom within 0.13 Å of its measured place."], "notes_on_the_results": {"notes": ["Relaxed KCu₃S₂: space group C2/m, 12 atoms in the primitive cell, 17.88 Å³ per atom, 4.55 g/cm³", "Neighbours: K has 7 S at 3.19 to 3.34 Å. Cu1 has 3 S (1 at 2.34 and 2 at 2.35 Å) and 7 Cu at 2.62 to 2.97 Å. Cu2 has 2 S at 2.22 and 2.29 Å (122° apart) and 5 Cu (2 at 2.61, 2 at 2.64 and 1 at 2.73 Å) [2 more S at 3.03 Å]. Cu3 has 3 S (1 at 2.29 and 2 at 2.35 Å) and 6 Cu at 2.62 to 2.97 Å [1 more S at 3.04 Å]. S1 has 4 Cu (1 at 2.22, 1 at 2.34 and 2 at 2.35 Å) and 3 K (2 at 3.22 and 1 at 3.29 Å). S2 has 4 Cu (2 at 2.29 and 2 at 2.35 Å) and 4 K (2 at 3.19 and 2 at 3.34 Å) [SCu₄K₄ square antiprism]. The shortest K–Cu distance is 3.45 Å and K–K 3.65 Å.", "Formation energy: −0.548 eV per atom, from bcc K (space group Im-3m), fcc Cu (space group Fm-3m) and orthorhombic S₈ (space group Fddd).", "Magnetism: no moments survive from a start with parallel spins.", "Band gap (r²SCAN-L): 0.64 eV, indirect, from the zone-boundary point k = (1, 0, −0.5) to Γ. The least direct gap is 0.73 eV, at Γ. Here k is in the reciprocal axes of the conventional cell."]}, "run_times": {"this_calculation": ["VASP, r²SCAN-L single point (12 atoms, 24 k-points, spin-polarised, light settings): 2.9 min on 4 vCPUs (AMD EPYC).", "VASP, r²SCAN-L single point, 2 runs (12 atoms): 4.5 min (108 k-points) and 5.2 min (128 k-points) on 16 vCPUs (AMD EPYC).", "The learned potential PET-OMat, finite-difference Hessian to precondition DFT's relaxation (12 atoms): 10 s on 4 vCPUs (Intel Xeon).", "VASP, r²SCAN-L relaxation (12 atoms, 48 k-points, 4 steps): 6.2 min on 16 vCPUs (AMD EPYC).", "VASP, r²SCAN-L single point with band energies (12 atoms, 108 k-points, bands at 200 k-points): 7.8 min on 16 vCPUs (AMD EPYC).", "Together these used 6.5 vCPU-hours."]}}